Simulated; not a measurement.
{"formula": "C14H12Ag2N2O4", "space_group": "C2/c", "property": "electric field gradients and quadrupole couplings", "method": {"name": "r²SCAN+rVV10", "program": "dft", "known_error": "In our tests on 74 crystals, 83 quadrupole couplings of various elements lay typically 10% from the measured ones, and within 25% four times in five, though small ones can be far off."}, "notes": ["The gradients are for atoms at rest. Vzz is the tensor's principal value of largest size. A coupling is the size of eQVzz/h, for the isotope's tabulated quadrupole moment Q (Stone, IAEA, INDC(NDS)-0833, 2021). A site's number counts its element's sites in the structure's order.", "Our tests had no ²H, and no ¹⁴N in a molecule. Where water or a CH₃, NH₃ or NH₄ group turns, a measured coupling is an average, and can be far smaller.", "The remaining notes are on the crystal's structure and ground state.", "r²SCAN+rVV10 puts Cu's and Ag's filled d levels too high, so such a compound's gap is typically 0.6 to 1.1 eV too narrow, and can close."], "caution": "Some of these results are doubtful; see the notes after them.", "values": {"sites": {"Ag": {"Vzz_1e21_V_per_m2": 15.6, "asymmetry": 0.66}, "C1": {"Vzz_1e21_V_per_m2": 2.93, "asymmetry": 0.55}, "C2": {"Vzz_1e21_V_per_m2": 3.15, "asymmetry": 0.85}, "C3": {"Vzz_1e21_V_per_m2": 0.83, "asymmetry": 0.96}, "C4": {"Vzz_1e21_V_per_m2": 3.09, "asymmetry": 0.08}, "C5": {"Vzz_1e21_V_per_m2": 2.23, "asymmetry": 0.49}, "C6": {"Vzz_1e21_V_per_m2": 2.76, "asymmetry": 0.24}, "C7": {"Vzz_1e21_V_per_m2": 3.64, "asymmetry": 0.34}, "O1": {"Vzz_1e21_V_per_m2": -11.6, "asymmetry": 0.77, "isotope": "17O", "quadrupole_coupling_size_MHz": 7.16, "highest_NQR_line_MHz": 1.97}, "O2": {"Vzz_1e21_V_per_m2": -10.7, "asymmetry": 0.84, "isotope": "17O", "quadrupole_coupling_size_MHz": 6.65, "highest_NQR_line_MHz": 1.81}, "N": {"Vzz_1e21_V_per_m2": -7.95, "asymmetry": 0.39, "Vzz_axis": "at 60° to its shortest bond (to C)", "isotope": "14N", "quadrupole_coupling_size_MHz": 3.93, "highest_NQR_line_MHz": 3.33}, "H1": {"Vzz_1e21_V_per_m2": 2.8, "asymmetry": 0.04, "isotope": "2H", "quadrupole_coupling_size_MHz": 0.193, "highest_NQR_line_MHz": 0.147}, "H2": {"Vzz_1e21_V_per_m2": 2.72, "asymmetry": 0.06, "isotope": "2H", "quadrupole_coupling_size_MHz": 0.188, "highest_NQR_line_MHz": 0.144}, "H3": {"Vzz_1e21_V_per_m2": 2.71, "asymmetry": 0.04, "isotope": "2H", "quadrupole_coupling_size_MHz": 0.187, "highest_NQR_line_MHz": 0.142}, "H4": {"Vzz_1e21_V_per_m2": 2.92, "asymmetry": 0.08, "isotope": "2H", "quadrupole_coupling_size_MHz": 0.202, "highest_NQR_line_MHz": 0.155}, "H5": {"Vzz_1e21_V_per_m2": 2.77, "asymmetry": 0.03, "isotope": "2H", "quadrupole_coupling_size_MHz": 0.191, "highest_NQR_line_MHz": 0.145}, "H6": {"Vzz_1e21_V_per_m2": 2.91, "asymmetry": 0.07, "isotope": "2H", "quadrupole_coupling_size_MHz": 0.201, "highest_NQR_line_MHz": 0.154}}}, "structure": {"cell": {"a": 8.989, "b": 21.737, "c": 7.011, "beta": 105.81}, "sites": [["Ag", "8f", 0.1764, 0.2266, 0.3059], ["C", "8f", 0.0291, 0.1621, 0.8544], ["C", "8f", 0.0295, 0.2676, 0.8519], ["C", "8f", 0.06, 0.103, 0.9645], ["C", "8f", 0.0731, 0.4629, 0.8166], ["C", "8f", 0.0739, 0.4259, 0.3169], ["C", "8f", 0.1455, 0.4818, 0.3832], ["C", "8f", 0.1579, 0.367, 0.3852], ["O", "8f", 0.1594, 0.3275, 0.2538], ["O", "8f", 0.2235, 0.3619, 0.5681], ["N", "8f", 0.0581, 0.2148, 0.9549], ["H", "8f", 0.0463, 0.0762, 0.5586], ["H", "8f", 0.0543, 0.3098, 0.9363], ["H", "8f", 0.109, 0.1108, 0.1228], ["H", "8f", 0.1294, 0.4196, 0.867], ["H", "8f", 0.1406, 0.0753, 0.9084], ["H", "8f", 0.2583, 0.481, 0.49]], "relaxed_in": "r²SCAN+rVV10", "starting_structure": "a measured one from the Crystallography Open Database"}, "ground_state": {"method": "r²SCAN+rVV10", "program": "dft", "energy_above_hull_meV_per_atom": 231, "magnetic_order": "none"}, "notes_on_the_results": {"notes": ["By Löwdin's projections, N's p orbital along the axis of Vzz holds 1.59 electrons, and the two across it 1.16 each on average. These counts move charge from anions to cations, so they compare only between sites with like neighbours, and to about 0.03 electron. In our tests such counts followed large changes of a gradient, but not always those of about 10%.", "Where the asymmetry is near 1, Vzz's sign and axis say little.", "The remaining notes are on the crystal's structure and ground state.", "Its volume ends 5% smaller than in the measured structure from which it began. The calculation leaves out thermal and zero-point expansion."]}, "run_times": {"this_property": ["r²SCAN+rVV10 single point with electric field gradients (68 atoms, 60 k-points): 29 s on 16 vCPUs (AMD EPYC).", "r²SCAN+rVV10 single point (68 atoms, 60 k-points): 47 s on 16 vCPUs (AMD EPYC).", "Together these used 20 vCPU-minutes."]}}